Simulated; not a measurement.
{"formula": "KMnPuCl6", "space_group": "P-31c", "property": "band gap", "method": {"name": "HSE06, without phonons or spin–orbit coupling", "program": "dft", "known_error": "We have no test on such magnets, and in our tests on four magnetic dioxides of actinides HSE06 missed the measured gap by 0.3 eV on average."}, "notes": ["Excitations within a partly filled d shell can absorb light far below this gap.", "Spin–orbit coupling, which is left out, splits a partly filled f shell, and may change this gap markedly.", "The remaining notes are on the crystal's structure and ground state.", "A partly filled 5f shell has several states in r²SCAN, and a calculation can end in one that is up to 0.1 eV per atom above the lowest, with another gap and another ranking of the magnetic orders.", "r²SCAN puts the filled 5f levels of plutonium too high and the empty ones too low, so the real gap may be much wider than r²SCAN's, as it was by 1.5 to 2 eV in our tests of three dioxides.", "r²SCAN+U+rVV10 can choose the wrong magnetic order, or give one to a crystal that really has none."], "caution": "The crystal's structure or ground state is in some doubt; see the notes after the results.", "structure": {"cell": {"a": 6.87, "c": 12.966}, "sites": [["K", "2b", 0, 0, 0], ["Mn", "2c", "1/3", "2/3", 0.25], ["Pu", "2d", "2/3", "1/3", 0.25], ["Cl", "12i", 0.02, 0.377, 0.1363]], "relaxed_in": "r²SCAN+U+rVV10 (U = 1.7 eV on Mn)", "starting_structure": "a calculated one from the Alexandria database"}, "values": {"band_gap_eV": 3.61, "gap_type": "indirect", "valence_top_at": "A", "conduction_bottom_at": "M", "least_direct_gap_eV": 3.65, "least_direct_gap_at": "A", "band_gap_with_spin_orbit_eV": null, "sizes_of_the_largest_moments_within_atomic_spheres_μB": {"Pu": 4.71, "Mn": 4.5}}, "ground_state": {"method": "r²SCAN+U+rVV10", "program": "dft", "energy_above_hull_meV_per_atom": 46, "band_gap_eV": 1.15, "band_gap_with_spin_orbit_eV": 0.98, "magnetic_order": "antiferromagnetic"}, "notes_on_the_results": {"notes": ["HSE06 with spin–orbit coupling isn't set up here for magnets. The change that the coupling makes in r²SCAN+U+rVV10 would leave a gap of 3.44 eV, but what it does to this partly filled shell there needn't hold in HSE06.", "The remaining notes are on the crystal's structure and ground state.", "The ground state's moments on plutonium are the spins alone, without the orbital moments that spin–orbit coupling brings. The real moments on plutonium, and their order, may be quite different, or they may vanish.", "A distortion to a lower symmetry strains the crystal by up to 0.6% and shifts atoms by up to 0.02 Å, which is averaged out in the structure that is given."]}, "run_times": {"this_property": ["HSE06 single point with band energies (18 atoms, 18 k-points, bands at 5 k-points, spin-polarised): 5.7 min on 16 vCPUs (AMD EPYC).", "HSE06 single point with band energies (18 atoms, 18 k-points, bands at 5 k-points, spin-polarised): 39 min on 32 vCPUs (Intel Xeon).", "PBEsol+U single point, 2 runs (18 atoms, 9 k-points, spin-polarised): 22 to 53 s each on 4 vCPUs.", "PBEsol+U search for the lowest filling of the orbitals (18 atoms, 9 k-points, spin-polarised, light settings): 2.6 min on 4 vCPUs (AMD EPYC).", "Together these used 22 vCPU-hours."]}}